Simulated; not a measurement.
{"material": "amorphous SiO₂/largely crystalline HfO₂ with an oxide layer of 50% La and 50% Nb", "family": "dipole layers between amorphous silica and largely crystalline hafnia", "design": {"dopant": "La", "codopant": "Nb", "share": 50}, "added_cations_1e14_per_cm2": {"La": 3.63, "Nb": 3.63}, "method": "Learned potentials made this structure. NEP89 quenched the two films, and PET-MAD relaxed them, and then, with every mass set to 25 u, melted the middle of the stack at 5000 K, held it at 3200 K for 4.5 ps, cooled it to 1400 K in 9 ps and then to 100 K, and relaxed it. r²SCAN at 500 eV (PAW, Γ point, dipole correction) then relaxed it for up to 12 steps, towards 0.12 eV/Å. Atoms tagged 0 stayed where the potentials put them, and those tagged 2 moved as one body. The undoped stacks' and crystalline oxides' values were calculated beforehand in the DFT code, with the same PAW files. A threshold shift is the vacuum step of a blank, which is the same stack with a layer of HfO₂, less this stack's.", "check_against_measurements": "This method missed its check: for six elements, differences between mean shifts were 0.32 V off, where 0.25 was allowed and predicting no change gives 0.44. That supports a large change's direction, and not its size. The other quantities are unchecked. No measured shift was compared for Nb.", "limits": "There is no silicon channel, gate metal or fixed charge, and the layer was put at the interface by hand. The potentials have no explicit long-range electrostatics. PET-MAD's energies favour large dipoles more than r²SCAN's do, so it probably exaggerates differences between layers. The slab's free faces can set its gap. The melt's height is fixed by an assumed volume for each oxide, which the added thickness mostly repeats.", "note": "This is one small glass. Its step scatters from glass to glass by 0.6 to 1.2 V, depending on the layer, so only the mean of many is a prediction. A state's shares are as the DFT code divides it among the atoms, and another division would give other shares.", "zero_of_the_shifts": "The blank only adds HfO₂ to HfO₂, which should shift nothing, yet its vacuum step lies 0.26 ± 0.05 V from that of the stack with no layer, for an unknown cause. So the zero of these shifts is unsure by about that much, and those from the blank were mostly more negative than the measured ones.", "threshold_shift_of_all_cells_V": {"mean": -0.347, "standard_error": 0.067, "cells": 127, "mean_from_the_stack_with_no_layer": -0.077}, "r2SCAN": {"vacuum_step_hafnia_less_silica_eV": -1.422, "slab_gap_eV": 3.496, "highest_filled_state_shares": {"O": 0.94, "Si": 0.0, "Hf": 0.06, "Nb": 0.0, "La": 0.0}, "lowest_empty_state_shares": {"O": 0.35, "Si": 0.0, "Hf": 0.06, "Nb": 0.53, "La": 0.06}, "threshold_shift_V": -0.222, "largest_force_left_eV_per_angstrom": 0.656, "dopants": {"La": {"effective_coordination_number": 4.85, "oxygen_bond_angstrom": 2.389, "share_of_its_oxygens_on_Si": 0.33, "share_of_its_oxygens_on_Hf": 0.39}, "Nb": {"effective_coordination_number": 4.88, "oxygen_bond_angstrom": 1.93, "share_of_its_oxygens_on_Si": 0.2, "share_of_its_oxygens_on_Hf": 0.5}}, "Si_O_Si_bridges": 43, "oxygens_on_one_Si": 10, "O_O_bonds": 0}, "structure_from_the_learned_potentials": {"cell_angstrom": [10.5, 10.5, 29.0], "elements": "O Si Si O O Si Si O O Si O O Si O O O O O Si O O O O O O O O O Si O O Si O O O Si Si O O O Si O O O Si O O Si O O Si Si Si O Si O O O O Si O O Si Si Si O Si Si O O O O O O Hf O Hf Hf O O O O Hf Hf O Hf O O O O O O Hf Hf O O Hf Hf O O Hf O O Hf Hf O O O O Hf Hf O O Hf O O Hf O O O O O Hf O O Hf O Hf O Hf O O O O Hf O O O Hf O O O O Hf Nb O O Nb O O La O Nb La O O O O O O O O O O O La Nb La", "tags": "011101000001011010001111010101010000000011110111101000111001010111011001112211222121221112221211221122122221111211211122121212111222221211221121111111111111111111111111", "positions_angstrom": [[0.079, 10.281, 7.421], [0.418, 9.751, 14.26], [7.865, 5.581, 10.452], [0.862, 3.658, 9.561], [1.404, 2.57, 7.217], [6.836, 3.366, 8.866], [5.028, 10.358, 6.785], [2.867, 2.865, 5.107], [10.083, 4.404, 7.441], [9.795, 4.608, 5.829], [2.537, 8.238, 8.189], [7.995, 2.613, 9.707], [1.362, 2.436, 5.596], [8.903, 8.995, 11.515], [6.608, 9.588, 10.535], [9.0, 10.304, 5.262], [7.63, 7.148, 10.201], [5.268, 10.115, 8.364], [1.043, 3.939, 8.017], [8.203, 4.44, 5.478], [8.639, 9.148, 8.882], [5.423, 6.95, 12.671], [9.964, 2.801, 11.54], [0.644, 8.896, 9.982], [4.459, 1.349, 6.482], [0.681, 9.782, 12.561], [0.972, 0.906, 5.205], [4.381, 0.478, 10.773], [0.024, 10.211, 5.783], [9.461, 5.232, 10.436], [4.045, 9.175, 6.252], [4.264, 3.796, 10.352], [6.815, 3.069, 7.261], [0.403, 8.743, 5.262], [2.076, 5.134, 7.622], [9.358, 0.05, 8.473], [3.682, 5.298, 7.844], [0.218, 3.483, 5.069], [10.279, 6.094, 5.379], [7.656, 1.917, 5.142], [4.206, 7.824, 12.154], [0.315, 7.299, 12.05], [4.746, 4.355, 11.806], [3.031, 2.848, 10.689], [0.621, 7.326, 6.002], [3.962, 5.147, 9.437], [2.875, 6.768, 12.191], [5.082, 9.792, 9.997], [4.323, 8.424, 10.614], [2.228, 7.192, 5.792], [10.493, 8.781, 11.491], [4.264, 2.882, 5.953], [7.805, 0.562, 6.007], [8.265, 0.832, 7.552], [8.837, 1.817, 10.831], [5.437, 2.982, 9.564], [7.139, 4.935, 9.152], [6.435, 10.212, 6.003], [4.238, 3.925, 7.21], [1.502, 6.396, 11.436], [4.31, 6.599, 7.09], [1.463, 6.517, 9.836], [3.308, 7.849, 6.8], [0.052, 4.128, 10.856], [1.15, 7.788, 8.862], [9.732, 0.809, 9.857], [7.058, 3.302, 5.69], [7.906, 8.706, 10.248], [3.787, 9.026, 13.217], [5.545, 3.432, 5.073], [0.199, 7.421, 7.587], [8.012, 1.173, 12.013], [9.589, 7.398, 20.273], [1.009, 3.908, 18.463], [4.25, 3.897, 22.406], [0.368, 3.899, 23.88], [5.93, 8.925, 19.803], [3.051, 7.679, 18.26], [5.665, 5.652, 21.923], [3.136, 5.646, 22.118], [2.81, 0.395, 23.928], [2.893, 0.445, 16.819], [6.913, 2.146, 23.506], [10.263, 7.386, 16.688], [8.387, 5.647, 22.118], [6.914, 9.145, 23.506], [8.38, 3.708, 16.266], [5.809, 6.364, 17.571], [4.869, 0.411, 20.258], [8.059, 7.395, 23.93], [5.619, 3.9, 23.878], [5.663, 2.149, 21.92], [5.936, 2.418, 19.853], [1.665, 9.144, 23.507], [2.625, 2.677, 13.826], [2.172, 1.875, 19.408], [1.664, 5.645, 23.508], [4.251, 7.397, 22.407], [3.142, 7.989, 16.32], [5.755, 8.754, 15.323], [1.664, 2.146, 23.506], [0.368, 0.399, 23.879], [9.318, 5.632, 17.948], [9.502, 3.896, 22.406], [9.5, 7.398, 22.406], [0.368, 7.401, 23.882], [0.414, 2.15, 21.922], [0.764, 2.779, 15.778], [4.644, 2.213, 18.299], [0.182, 9.0, 19.591], [8.53, 5.68, 19.748], [3.137, 9.146, 22.118], [0.386, 5.509, 15.923], [2.984, 3.664, 18.513], [8.06, 0.395, 23.929], [3.229, 3.333, 16.488], [0.176, 2.332, 19.697], [4.315, 3.929, 20.223], [2.809, 7.393, 23.93], [3.136, 2.148, 22.117], [7.437, 1.656, 19.017], [8.386, 9.147, 22.118], [3.863, 9.543, 15.196], [2.81, 3.896, 23.931], [2.168, 9.399, 19.33], [9.5, 0.397, 22.405], [9.952, 0.395, 20.119], [8.432, 0.448, 17.773], [7.363, 0.941, 16.166], [4.249, 0.397, 22.405], [5.618, 0.401, 23.879], [0.415, 5.651, 21.924], [8.386, 2.148, 22.116], [5.618, 7.4, 23.881], [3.443, 0.388, 18.745], [0.415, 9.15, 21.922], [1.043, 7.418, 18.258], [6.911, 7.025, 19.902], [6.915, 5.645, 23.507], [5.665, 9.15, 21.923], [4.326, 7.448, 20.195], [9.504, 3.914, 20.313], [8.06, 3.895, 23.93], [5.318, 5.731, 19.593], [6.562, 7.173, 16.057], [9.514, 10.452, 14.513], [8.291, 7.704, 16.39], [2.375, 1.87, 15.501], [3.477, 5.642, 18.454], [1.809, 0.091, 14.59], [7.374, 0.255, 13.912], [4.43, 5.006, 14.544], [5.888, 4.96, 13.189], [5.908, 2.879, 15.987], [1.121, 4.867, 11.898], [9.927, 9.38, 17.761], [4.504, 0.97, 14.929], [4.578, 9.181, 18.284], [6.866, 5.91, 14.799], [0.464, 8.314, 15.02], [7.349, 5.112, 11.892], [6.445, 3.278, 13.875], [9.802, 2.086, 17.902], [6.841, 4.344, 19.569], [7.389, 9.563, 18.765], [2.314, 5.011, 14.416], [10.004, 3.973, 16.911], [2.704, 1.107, 11.985]]}, "structure_after_r2SCAN": {"cell_angstrom": [10.5, 10.5, 29.0], "elements": "O Si Si O O Si Si O O Si O O Si O O O O O Si O O O O O O O O O Si O O Si O O O Si Si O O O Si O O O Si O O Si O O Si Si Si O Si O O O O Si O O Si Si Si O Si Si O O O O O O Hf O Hf Hf O O O O Hf Hf O Hf O O O O O O Hf Hf O O Hf Hf O O Hf O O Hf Hf O O O O Hf Hf O O Hf O O Hf O O O O O Hf O O Hf O Hf O Hf O O O O Hf O O O Hf O O O O Hf Nb O O Nb O O La O Nb La O O O O O O O O O O O La Nb La", "tags": "011101000001011010001111010101010000000011110111101000111001010111011001112211222121221112221211221122122221111211211122121212111222221211221121111111111111111111111111", "positions_angstrom": [[0.079, 10.281, 7.421], [0.481, 10.149, 14.167], [7.954, 5.687, 10.19], [0.838, 3.664, 9.56], [1.404, 2.57, 7.217], [6.974, 3.494, 8.797], [5.028, 10.358, 6.785], [2.867, 2.865, 5.107], [10.083, 4.404, 7.441], [9.795, 4.608, 5.829], [2.537, 8.238, 8.189], [8.242, 2.79, 9.505], [1.362, 2.436, 5.596], [8.885, 8.923, 11.516], [6.557, 9.658, 10.572], [9.0, 10.304, 5.262], [7.518, 7.217, 10.12], [5.268, 10.115, 8.364], [1.043, 3.939, 8.017], [8.203, 4.44, 5.478], [8.607, 9.2, 8.924], [5.639, 6.928, 12.426], [9.963, 2.937, 11.508], [0.623, 8.95, 9.956], [4.459, 1.349, 6.482], [0.491, 10.083, 12.451], [0.972, 0.906, 5.205], [4.195, 0.4, 10.687], [0.024, 10.211, 5.783], [9.564, 5.45, 10.324], [4.045, 9.175, 6.252], [4.387, 3.932, 10.32], [6.815, 3.069, 7.261], [0.403, 8.743, 5.262], [2.076, 5.134, 7.622], [9.358, 0.05, 8.473], [3.682, 5.298, 7.844], [0.218, 3.483, 5.069], [10.279, 6.094, 5.379], [7.656, 1.917, 5.142], [4.349, 7.731, 11.963], [0.523, 7.484, 12.117], [4.703, 4.439, 11.846], [3.136, 2.976, 10.377], [0.621, 7.326, 6.002], [4.088, 5.268, 9.406], [3.037, 6.675, 12.057], [5.043, 9.778, 9.96], [4.378, 8.333, 10.439], [2.228, 7.192, 5.792], [10.49, 8.876, 11.486], [4.264, 2.882, 5.953], [7.805, 0.562, 6.007], [8.265, 0.832, 7.552], [8.939, 1.934, 10.676], [5.673, 3.169, 9.682], [7.332, 5.066, 8.839], [6.435, 10.212, 6.003], [4.238, 3.925, 7.21], [1.567, 6.472, 11.424], [4.31, 6.599, 7.09], [1.48, 6.571, 9.829], [3.308, 7.849, 6.8], [0.051, 4.271, 10.816], [1.142, 7.824, 8.855], [9.86, 0.88, 9.782], [7.058, 3.302, 5.69], [7.845, 8.761, 10.277], [3.914, 8.882, 13.043], [5.545, 3.432, 5.073], [0.199, 7.421, 7.587], [8.028, 1.208, 11.716], [10.222, 7.586, 19.749], [1.671, 4.095, 17.922], [4.978, 4.075, 21.846], [1.096, 4.077, 23.32], [6.618, 9.106, 19.194], [3.628, 7.782, 17.883], [6.393, 5.83, 21.363], [3.864, 5.824, 21.558], [3.538, 0.573, 23.368], [3.486, 0.366, 16.287], [7.642, 2.324, 22.946], [10.809, 7.603, 16.341], [9.115, 5.825, 21.558], [7.642, 9.323, 22.946], [9.176, 3.953, 15.74], [6.571, 6.203, 16.939], [5.564, 0.552, 19.681], [8.787, 7.573, 23.37], [6.347, 4.078, 23.318], [6.391, 2.328, 21.361], [6.665, 2.523, 19.305], [2.393, 9.322, 22.948], [3.229, 2.75, 13.287], [2.816, 2.008, 18.824], [2.392, 5.824, 22.948], [4.979, 7.575, 21.847], [3.64, 7.871, 15.926], [6.274, 8.872, 14.859], [2.392, 2.324, 22.946], [1.097, 0.577, 23.319], [9.969, 5.875, 17.438], [10.23, 4.075, 21.846], [10.229, 7.576, 21.846], [1.096, 7.579, 23.322], [1.142, 2.328, 21.362], [1.494, 3.243, 15.141], [5.34, 2.377, 17.783], [0.84, 9.198, 19.119], [9.213, 5.852, 19.2], [3.865, 9.324, 21.558], [1.095, 5.826, 15.476], [3.651, 3.773, 18.018], [8.788, 0.573, 23.369], [3.841, 3.354, 16.032], [0.792, 2.464, 19.112], [5.027, 4.066, 19.698], [3.537, 7.571, 23.371], [3.864, 2.326, 21.557], [8.24, 1.842, 18.53], [9.114, 9.325, 21.558], [4.346, 9.401, 14.897], [3.538, 4.074, 23.372], [2.837, 9.596, 18.857], [10.228, 0.575, 21.845], [10.633, 0.577, 19.648], [9.035, 0.676, 17.033], [7.558, 1.492, 15.895], [4.978, 0.575, 21.845], [6.346, 0.579, 23.319], [1.144, 5.829, 21.364], [9.115, 2.326, 21.556], [6.346, 7.578, 23.322], [4.113, 0.523, 18.186], [1.143, 9.328, 21.362], [1.646, 7.585, 17.896], [7.56, 7.206, 19.254], [7.643, 5.824, 22.948], [6.393, 9.328, 21.363], [5.01, 7.605, 19.657], [10.184, 4.081, 19.744], [8.788, 4.074, 23.37], [5.996, 5.867, 19.062], [7.155, 7.229, 15.464], [9.589, 10.721, 14.744], [8.808, 7.804, 15.868], [3.175, 1.881, 14.918], [4.163, 5.766, 17.968], [1.789, 0.64, 14.236], [7.244, 0.839, 13.772], [5.1, 5.259, 14.545], [6.172, 4.963, 12.96], [6.83, 3.72, 15.951], [1.126, 4.957, 11.861], [10.489, 9.512, 17.324], [4.746, 0.879, 14.231], [5.194, 9.263, 17.708], [7.535, 5.961, 14.222], [0.862, 8.704, 14.764], [7.403, 4.942, 11.495], [6.741, 3.288, 13.693], [10.542, 2.169, 17.285], [7.51, 4.479, 18.945], [7.937, 9.81, 18.033], [2.886, 5.052, 14.125], [10.865, 4.161, 16.312], [2.412, 1.281, 11.556]]}, "run_times": ["melt and quench of 2 cells with the learned potential PET-MAD, 64 runs (168 atoms): 2,417 to 5,120 s each on 4 vCPUs (AMD EPYC, Intel Xeon).", "r²SCAN relaxation, 127 runs (168 atoms): 125 to 1,059 s each on 16 vCPUs (AMD EPYC, Intel Xeon).", "HSE06 single point, 4 runs (168 atoms): 414 to 1,059 s each on 16 vCPUs (AMD EPYC, Intel Xeon)."]}